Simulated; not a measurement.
{"formula": "Ni3Ge", "space_group": "P6_3/mmc", "property": "relaxed structure and formation energy", "method": {"name": "r²SCAN", "program": "dft", "known_error": "On alloys and other crystals with few anions or none in our tests, it missed measured formation enthalpies by 0.05 eV per atom and volumes by 1.5% on average. Its competing phases and elements may have used one too. Put on one zero, their energies agreed within 0.13 meV per atom in nine of ten, but about one magnetic run in fifty ended in another state."}, "notes": ["A learned potential took the relaxation's first steps, and DFT finished it. No distortion of lower symmetry was looked for, except any that an order of spins or orbitals brings, so the crystal may be unstable against one.", "The hull is built from a list of measured and predicted phases of these elements, in the same method. Most of those were relaxed by a learned potential and then loosely by DFT, which in a few left the potential's cell as it was.", "In our tests the cohesive energies of 22 transition metals missed by 0.4 eV per atom on average, and a compound carries its elements' errors in proportion.", "The states at the Fermi level are averaged over about 0.1 eV.", "The formation energy is relative to ferromagnetic fcc Ni and diamond Ge."], "structure": {"cell": {"a": 5.022, "c": 4.04}, "sites": [["Ni", "6h", 0.8339, 0.6678, 0.25], ["Ge", "2c", "1/3", "2/3", 0.25]], "relaxed_in": "r²SCAN", "before_relaxation": {"source": "a calculated one from the Open Quantum Materials Database", "space_group": "P6_3/mmc", "cell": {"a": 5.087, "c": 4.088}, "sites": [["Ni", "6h", 0.834, 0.668, 0.25], ["Ge", "2c", "1/3", "2/3", 0.25]]}}, "values": {"formation_energy_eV_per_atom": -0.21, "energy_above_hull_meV_per_atom": 34, "cohesive_energy_eV_per_atom": 4.67, "band_gap_eV": 0.0, "states_at_fermi_level_per_eV_per_atom": 0.52, "unenhanced_sommerfeld_coefficient_mJ_per_K2_per_mol_of_atoms": 1.23, "density_g_per_cm3": 9.36, "volume_Å3_per_atom": 11.03, "magnetic_order": "none", "dimensions_of_bonding": 3, "is_polar": false, "nearest_neighbours_Å": {"Ni–Ni": 2.48, "Ni–Ge": 2.49}, "neighbours": {"Ni": "8 Ni (4 at 2.48, 2 at 2.50 and 2 at 2.52 Å) and 4 Ge (2 at 2.49 and 2 at 2.51 Å) [anticuboctahedron]", "Ge": "12 Ni (6 at 2.49 and 6 at 2.51 Å) [anticuboctahedron]"}, "shortest_distances_of_other_pairs_Å": {"Ge–Ge": 3.53}, "lowest_mixture_of_other_formulas": [{"formula": "Ni31Ge12", "space_group": "P321", "share_of_atoms": 0.896, "formation_energy_eV_per_atom": -0.231, "structure_is_by_analogy": true}, {"formula": "Ni", "share_of_atoms": 0.104}], "energy_above_that_mixture_meV_per_atom": -3}, "measured": ["Measured on Ni3Ge (Pm-3m): formation enthalpy -117 kJ/mol.", "Measured on Ni3Ge (Pm-3m): formation enthalpy -0.303 eV/atom."], "notes_on_the_results": {"notes": ["The crystal lies 34 meV per atom above another structure of this formula, one from the Materials Project in space group Pm-3m. That structure has a formation energy of −0.244 eV per atom and 11.0 Å³ per atom, and is listed with 4 atoms in its primitive cell. On its own mesh of k-points, that structure's gap is zero in r²SCAN. The Materials Project or the COD lists a sample in that space group.", "The relaxed crystal is itself among the listed phases, one built by analogy with a form of Fe₃Ge.", "No lower state came from starting with parallel or opposed spins."]}, "run_times": {"relaxation_and_ground_state": ["The learned potential PET-OMat, first guess at the structure, which DFT may not use (8 atoms): 10 s on 4 vCPUs (AMD EPYC).", "r²SCAN single point, 11 runs (8 atoms): from 7 s (441 k-points, light settings) to 28 s (441 k-points, spin-polarised, light settings) on 4 vCPUs (AMD EPYC), summing to 2.5 min.", "r²SCAN single point, 2 runs (16 atoms, spin-polarised, light settings): 9 s (245 k-points) and 11 s (216 k-points) on 16 vCPUs (AMD EPYC).", "r²SCAN relaxation (8 atoms, 576 k-points, 9 steps): 23 s on 4 vCPUs (AMD EPYC).", "r²SCAN relaxation (8 atoms, 1,200 k-points, 4 steps): 10 s on 16 vCPUs (AMD EPYC).", "r²SCAN single point with band energies (8 atoms, 640 k-points, bands at 209 k-points): 13 s on 4 vCPUs (AMD EPYC).", "Together these used 21 vCPU-minutes."]}}